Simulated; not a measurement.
{"formula": "BaSnO3", "space_group": "Pm-3m", "property": "relaxed structure and ground state", "method": {"name": "rev-vdW-DF2", "program": "VASP 6.6.1", "in_general": "The crystal is relaxed with density functional theory in VASP, a plane-wave PAW code, using rev-vdW-DF2, a nonlocal van der Waals functional, with spin. DFT starts from a learned potential's guess (PET-MAD or PET-OMat) where that lies near the starting structure, and from the starting structure too where the guess goes far. A few collinear magnetic orders are tried wherever a moment survives, and the relaxation keeps the starting symmetry unless such an order lowers it. All this is at 0 K, for perfectly ordered crystals, without zero-point energy, spin–orbit coupling or a Hubbard U. VASP gives the energies, forces and stresses, and our own optimiser moves the atoms and the cell, with the stress corrected for the finite cutoff."}, "structure": {"cell": {"a": 4.147}, "sites": [["Ba", "1a", 0, 0, 0], ["Sn", "1b", 0.5, 0.5, 0.5], ["O", "3c", 0, 0.5, 0.5]], "relaxed_in": "rev-vdW-DF2", "starting_structure": "a measured one from the Crystallography Open Database", "before_relaxation": {"space_group": "Pm-3m", "cell": {"a": 4.108}, "sites": [["Ba", "1a", 0, 0, 0], ["Sn", "1b", 0.5, 0.5, 0.5], ["O", "3c", 0, 0.5, 0.5]]}}, "values": {"volume_Å3_per_atom": 14.26, "density_g_per_cm3": 7.08, "formation_energy_eV_per_atom": -2.387, "band_gap_eV": 0.68, "least_direct_gap_eV": 1.17, "magnetic_order": "none"}, "measured": ["Measured at an unlisted temperature: a = 4.108 Å (Megaw, Proceedings of the Physical Society, London 58, 133, 1946; COD 1538370). Cells that old were often given in kX units, and so may be 0.2% too short. The relaxed volume is 2.9% larger."], "notes_on_the_results": {"notes": ["Relaxed BaSnO₃: space group Pm-3m, 5 atoms in the primitive cell, 14.26 Å³ per atom, 7.08 g/cm³", "Neighbours: Ba has 12 O at 2.93 Å [BaO₁₂ cuboctahedron]. Sn has 6 O at 2.07 Å [SnO₆ octahedron]. O has 2 Sn at 2.07 Å (180° apart) and 4 Ba at 2.93 Å. The shortest Ba–Sn distance is 3.59 Å.", "Formation energy: −2.387 eV per atom, from bcc Ba (space group Im-3m), grey Sn (space group Fd-3m) and O₂ molecules.", "Magnetism: no moments survive from a start with parallel spins.", "Band gap (rev-vdW-DF2): 0.68 eV, indirect, from R to Γ. The least direct gap is 1.17 eV, at Γ."]}, "run_times": {"this_calculation": ["VASP, rev-vdW-DF2 single point, 2 runs (5 atoms): 20 s (7×7×7 k-mesh) and 45 s (54 k-points, spin-polarised, light settings) on 16 vCPUs (AMD EPYC).", "The learned potential PET-OMat, finite-difference Hessian to precondition DFT's relaxation (5 atoms): 7 s on 4 vCPUs (AMD EPYC).", "VASP, rev-vdW-DF2 relaxation (5 atoms, 128 k-points, 3 steps): 2.4 min on 16 vCPUs (AMD EPYC).", "VASP, rev-vdW-DF2 single point with band energies (5 atoms, 7×7×7 k-mesh, bands at 83 k-points): 79 s on 16 vCPUs (AMD EPYC).", "Together these used 77 vCPU-minutes."]}}